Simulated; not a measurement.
{"formula": "Ca2Fe2Si5O14(OH)", "space_group": "P-1", "property": "electric field gradients and quadrupole couplings", "method": {"name": "r²SCAN+U (U = 2.5 eV on Fe)", "program": "dft", "known_error": "In our tests on 74 crystals, none a known magnet or with a U, 83 quadrupole couplings lay typically 10% from the measured ones, but small ones can be far off, and in four salts with nearly degenerate d orbitals Fe's Mössbauer splittings were mostly 1.6 to 3 times too large."}, "notes": ["The gradients are for atoms at rest. Vzz is the tensor's principal value of largest size. A coupling is the size of eQVzz/h, for the isotope's tabulated quadrupole moment Q (Stone, IAEA, INDC(NDS)-0833, 2021). A site's number counts its element's sites in the structure's order.", "The gradients are those of the magnetic state, whose order, uneven filling of the orbitals or slight distortion can give a site a gradient or an asymmetry that the structure's symmetry forbids. Where it makes a site's atoms differ, the largest is given. An NQR line leaves out the hyperfine field of that order, which would split it.", "Our tests had no ²H. Where water or a CH₃, NH₃ or NH₄ group turns, a measured coupling is an average, and can be far smaller.", "The remaining notes are on the crystal's structure and ground state.", "In our tests on oxides, the gap in r²SCAN with a U missed measured ones by 0.5 eV on average, and was about as often too wide as too narrow.", "r²SCAN+U can choose the wrong magnetic order, or give one to a crystal that really has none."], "caution": "Some of these results are doubtful; see the notes after them.", "values": {"sites": {"Ca1": {"Vzz_1e21_V_per_m2": -4.27, "asymmetry": 0.94, "isotope": "43Ca", "quadrupole_coupling_size_MHz": 4.21, "highest_NQR_line_MHz": 0.817}, "Ca2": {"Vzz_1e21_V_per_m2": 3.77, "asymmetry": 0.83, "isotope": "43Ca", "quadrupole_coupling_size_MHz": 3.72, "highest_NQR_line_MHz": 0.738}, "Fe1": {"Vzz_1e21_V_per_m2": 17.8, "asymmetry": 0.23}, "Fe2": {"Vzz_1e21_V_per_m2": 4.52, "asymmetry": 0.36}, "H": {"Vzz_1e21_V_per_m2": 2.4, "asymmetry": 0.17, "isotope": "2H", "quadrupole_coupling_size_MHz": 0.166, "highest_NQR_line_MHz": 0.132}, "Si1": {"Vzz_1e21_V_per_m2": -3.65, "asymmetry": 0.41}, "Si2": {"Vzz_1e21_V_per_m2": -3.52, "asymmetry": 0.74}, "Si3": {"Vzz_1e21_V_per_m2": -3.1, "asymmetry": 0.53}, "Si4": {"Vzz_1e21_V_per_m2": 1.03, "asymmetry": 0.95}, "Si5": {"Vzz_1e21_V_per_m2": -3.21, "asymmetry": 0.64}, "O1": {"Vzz_1e21_V_per_m2": 4.41, "asymmetry": 0.8, "Vzz_axis": "towards a neighbouring Si", "isotope": "17O", "quadrupole_coupling_size_MHz": 2.73, "highest_NQR_line_MHz": 0.747}, "O2": {"Vzz_1e21_V_per_m2": 5.15, "asymmetry": 0.52, "Vzz_axis": "towards a neighbouring Si", "isotope": "17O", "quadrupole_coupling_size_MHz": 3.19, "highest_NQR_line_MHz": 0.913}, "O3": {"Vzz_1e21_V_per_m2": 5.62, "asymmetry": 0.52, "Vzz_axis": "at 17° to its shortest bond (to Si)", "isotope": "17O", "quadrupole_coupling_size_MHz": 3.48, "highest_NQR_line_MHz": 0.997}, "O4": {"Vzz_1e21_V_per_m2": 4.73, "asymmetry": 0.22, "Vzz_axis": "at 15° to its shortest bond (to Si)", "isotope": "17O", "quadrupole_coupling_size_MHz": 2.93, "highest_NQR_line_MHz": 0.87}, "O5": {"Vzz_1e21_V_per_m2": 6.16, "asymmetry": 0.17, "Vzz_axis": "at 15° to its shortest bond (to Si)", "isotope": "17O", "quadrupole_coupling_size_MHz": 3.82, "highest_NQR_line_MHz": 1.14}, "O6": {"Vzz_1e21_V_per_m2": 4.85, "asymmetry": 0.7, "Vzz_axis": "at 16° to its shortest bond (to Si)", "isotope": "17O", "quadrupole_coupling_size_MHz": 3.0, "highest_NQR_line_MHz": 0.834}, "O7": {"Vzz_1e21_V_per_m2": 7.88, "asymmetry": 0.48, "Vzz_axis": "at 23° to its shortest bond (to Si)", "isotope": "17O", "quadrupole_coupling_size_MHz": 4.88, "highest_NQR_line_MHz": 1.41}, "O8": {"Vzz_1e21_V_per_m2": 4.88, "asymmetry": 0.56, "Vzz_axis": "at 15° to its shortest bond (to Si)", "isotope": "17O", "quadrupole_coupling_size_MHz": 3.02, "highest_NQR_line_MHz": 0.86}, "O9": {"Vzz_1e21_V_per_m2": 7.89, "asymmetry": 0.64, "Vzz_axis": "at 22° to its shortest bond (to Si)", "isotope": "17O", "quadrupole_coupling_size_MHz": 4.89, "highest_NQR_line_MHz": 1.37}, "O10": {"Vzz_1e21_V_per_m2": 7.79, "asymmetry": 0.32, "Vzz_axis": "at 20° to its shortest bond (to Si)", "isotope": "17O", "quadrupole_coupling_size_MHz": 4.82, "highest_NQR_line_MHz": 1.42}, "O11": {"Vzz_1e21_V_per_m2": 5.64, "asymmetry": 0.21, "Vzz_axis": "towards a neighbouring Si", "isotope": "17O", "quadrupole_coupling_size_MHz": 3.49, "highest_NQR_line_MHz": 1.04}, "O12": {"Vzz_1e21_V_per_m2": 8.46, "asymmetry": 0.32, "Vzz_axis": "at 20° to its shortest bond (to Si)", "isotope": "17O", "quadrupole_coupling_size_MHz": 5.24, "highest_NQR_line_MHz": 1.54}, "O13": {"Vzz_1e21_V_per_m2": 8.47, "asymmetry": 0.18, "Vzz_axis": "at 20° to its shortest bond (to Si)", "isotope": "17O", "quadrupole_coupling_size_MHz": 5.24, "highest_NQR_line_MHz": 1.56}, "O14": {"Vzz_1e21_V_per_m2": 9.66, "asymmetry": 0.79, "Vzz_axis": "at 18° to the line to its nearest atom, an H", "isotope": "17O", "quadrupole_coupling_size_MHz": 5.98, "highest_NQR_line_MHz": 1.64}, "O15": {"Vzz_1e21_V_per_m2": 6.39, "asymmetry": 0.54, "Vzz_axis": "at 83° to the line to its nearest atom, an H", "isotope": "17O", "quadrupole_coupling_size_MHz": 3.96, "highest_NQR_line_MHz": 1.13}}}, "structure": {"cell": {"a": 6.716, "b": 7.475, "c": 11.619, "alpha": 104.12, "beta": 91.69, "gamma": 93.82}, "sites": [["Ca", "2i", 0.1414, 0.2806, 0.4421], ["Ca", "2i", 0.3008, 0.7387, 0.022], ["Fe", "2i", 0.0588, 0.0952, 0.1438], ["Fe", "2i", 0.1842, 0.5467, 0.7355], ["H", "2i", 0.4772, 0.3865, 0.5951], ["Si", "2i", 0.1063, 0.8272, 0.3352], ["Si", "2i", 0.211, 0.3063, 0.9464], ["Si", "2i", 0.3106, 0.4877, 0.2144], ["Si", "2i", 0.341, 0.7875, 0.553], ["Si", "2i", 0.4256, 0.9605, 0.8142], ["O", "2i", 0.0281, 0.1794, 0.9776], ["O", "2i", 0.0564, 0.0105, 0.2971], ["O", "2i", 0.082, 0.3041, 0.6423], ["O", "2i", 0.1251, 0.3731, 0.2564], ["O", "2i", 0.1571, 0.4691, 0.8854], ["O", "2i", 0.1833, 0.6298, 0.5793], ["O", "2i", 0.2263, 0.8955, 0.467], ["O", "2i", 0.2488, 0.8163, 0.8395], ["O", "2i", 0.2502, 0.7045, 0.2366], ["O", "2i", 0.3395, 0.4261, 0.0696], ["O", "2i", 0.3643, 0.0483, 0.1201], ["O", "2i", 0.3727, 0.1775, 0.8711], ["O", "2i", 0.4352, 0.9332, 0.6713], ["O", "2i", 0.4655, 0.3026, 0.5124], ["O", "2i", 0.4786, 0.5204, 0.7192]], "relaxed_in": "r²SCAN+U (U = 2.5 eV on Fe)", "starting_structure": "a calculated one from the Materials Project"}, "ground_state": {"method": "r²SCAN+U", "program": "dft", "energy_above_hull_meV_per_atom": 1, "magnetic_order": "antiferromagnetic"}, "notes_on_the_results": {"notes": ["By Löwdin's projections, O12's p orbital along the axis of Vzz holds 1.59 electrons, and the two across it 1.80 each on average; O13's p orbital along the axis of Vzz holds 1.59 electrons, and the two across it 1.81 each on average; O14's p orbital along the axis of Vzz holds 1.53 electrons, and the two across it 1.80 each on average. These counts move charge from anions to cations, so they compare only between sites with like neighbours, and to about 0.03 electron. In our tests such counts followed large changes of a gradient, but not always those of about 10%.", "Where the asymmetry is near 1, Vzz's sign and axis say little.", "The remaining notes are on the crystal's structure and ground state.", "The electrons with a U may settle in several states, and this is the lowest that a search found in this cell."]}, "run_times": {"this_property": ["r²SCAN+U single point with electric field gradients (100 atoms, 45 k-points, spin-polarised): 10 min on 16 vCPUs (AMD EPYC).", "r²SCAN+U single point (100 atoms, 45 k-points, spin-polarised): 4.6 min on 32 vCPUs (AMD EPYC).", "Together these used 5.1 vCPU-hours."]}}